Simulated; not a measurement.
{"formula": "Yb5Ni4Sn10", "space_group": "P4/mbm", "property": "relaxed structure and formation energy", "method": {"name": "r²SCAN", "program": "dft", "known_error": "On alloys and other crystals with few anions or none in our tests, it missed measured formation enthalpies by 0.05 eV per atom and volumes by 1.5% on average. Its competing phases and elements may have used any of our builds. Put on one zero, their energies agreed within 0.13 meV per atom in nine of ten, but about one magnetic run in fifty ended in another state."}, "notes": ["A learned potential took the relaxation's first steps, and DFT finished it. No distortion of lower symmetry was looked for, except any that an order of spins or orbitals brings, so the crystal may be unstable against one.", "The hull is built from a list of measured and predicted phases of these elements, in the same method. Most of those were relaxed by a learned potential and then loosely by DFT, which in a few left the potential's cell as it was.", "In our tests the cohesive energies of 22 transition metals missed by 0.4 eV per atom on average, and a compound carries its elements' errors in proportion.", "The states at the Fermi level are averaged over about 0.1 eV.", "A label such as Yb1 counts that element's sites, in the structure's order.", "The formation energy is relative to fcc Yb, ferromagnetic fcc Ni and grey Sn.", "Our list of phases has no other structure of this formula, so none was compared.", "r²SCAN binds trivalent Yb too weakly, by about 0.6 eV for each Yb atom beyond its usual error, and divalent YbCl₂ by 0.4, in our tests against measurement. It also puts Yb's filled 4f levels too high, which narrows the gap of a compound of divalent Yb or closes it. r²SCAN puts grey tin, the reference for Sn, about 0.1 eV per atom too far below white tin, the metal (against the real difference in Mehl et al., arXiv:2010.07168). So a metal's formation energy can be about 0.1 eV too high for each Sn atom, as our fit to measured intermetallics also finds, with a wide scatter. That changes its energy above the hull only where elemental Sn is a competing phase."], "values": {"formation_energy_eV_per_atom": -0.525, "energy_above_hull_meV_per_atom": 0, "cohesive_energy_eV_per_atom": 3.75, "band_gap_eV": 0.0, "states_at_fermi_level_per_eV_per_atom": 0.74, "unenhanced_sommerfeld_coefficient_mJ_per_K2_per_mol_of_atoms": 1.74, "density_g_per_cm3": 8.96, "volume_Å3_per_atom": 22.32, "magnetic_order": "none", "formation_energy_with_spin_orbit_eV_per_atom": -0.529, "band_gap_with_spin_orbit_eV": 0.0, "states_at_fermi_level_with_spin_orbit_per_eV_per_atom": null, "dimensions_of_bonding": 3, "is_polar": false, "nearest_neighbours_Å": {"Ni–Sn": 2.51, "Yb–Sn": 3.07}, "neighbours": {"Yb1": "12 Sn (8 at 3.20 and 4 at 3.44 Å) and 4 Ni at 3.39 Å", "Yb2": "10 Sn (4 at 3.36, 2 at 3.52 and 4 at 3.53 Å) and 4 Ni at 3.60 Å", "Yb3": "8 Sn (2 at 3.07, 2 at 3.17 and 4 at 3.26 Å) and 4 Ni at 3.19 Å", "Ni": "5 Sn (2 at 2.51, 2 at 2.58 and 1 at 2.64 Å) and 5 Yb (2 at 3.19, 1 at 3.39 and 2 at 3.60 Å)", "Sn1": "2 Ni at 2.58 Å, 1 Sn at 2.82 Å and 6 Yb (2 at 3.07 and 4 at 3.36 Å)", "Sn2": "2 Ni at 2.58 and 2.64 Å (133° apart), 5 Sn (1 at 2.92, 2 at 3.16 and 2 at 3.46 Å) and 5 Yb (2 at 3.26, 1 at 3.44 and 2 at 3.53 Å)", "Sn3": "2 Ni at 2.51 Å (127° apart), 6 Sn (2 at 3.16, 2 at 3.23 and 2 at 3.46 Å) and 4 Yb (1 at 3.17, 2 at 3.20 and 1 at 3.52 Å)"}, "lowest_mixture_of_other_formulas": [{"formula": "Yb7Ni4Sn13", "space_group": "P4/m", "share_of_atoms": 0.867, "formation_energy_eV_per_atom": -0.556, "structure_is_from": "the Materials Project"}, {"formula": "Ni6Sn5", "space_group": "C2/c", "share_of_atoms": 0.102, "formation_energy_eV_per_atom": -0.226, "structure_is_from": "our own calculations"}, {"formula": "YbNiSn", "space_group": "Pnma", "share_of_atoms": 0.031, "formation_energy_eV_per_atom": -0.591, "structure_is_from": "the Materials Project"}], "energy_above_that_mixture_meV_per_atom": -2}, "structure": {"cell": {"a": 13.752, "c": 4.485}, "sites": [["Yb", "2a", 0, 0, 0], ["Yb", "4h", 0.1061, 0.6061, 0.5], ["Yb", "4h", 0.3199, 0.8199, 0.5], ["Ni", "8i", 0.0333, 0.2439, 0], ["Sn", "4g", 0.4275, 0.9275, 0], ["Sn", "8i", 0.1493, 0.7995, 0], ["Sn", "8j", 0.0093, 0.1656, 0.5]], "relaxed_in": "r²SCAN", "before_relaxation": {"source": "a calculated one from the Materials Project", "space_group": "P4/mbm", "cell": {"a": 13.933, "c": 4.5}, "sites": [["Yb", "2a", 0, 0, 0], ["Yb", "4h", 0.1077, 0.6077, 0.5], ["Yb", "4h", 0.3207, 0.8207, 0.5], ["Ni", "8i", 0.0329, 0.246, 0], ["Sn", "4g", 0.429, 0.929, 0], ["Sn", "8i", 0.1491, 0.8015, 0], ["Sn", "8j", 0.0099, 0.1637, 0.5]]}}, "notes_on_the_results": {"notes": ["The values with spin–orbit coupling rest on a further run, with no atom moved. All the others leave it out. The states vary steeply with energy near the Fermi level, so their average can be far from the density at that level itself.", "The relaxed crystal is itself among the listed phases, one from the Materials Project, and the Materials Project or the COD lists a sample in its space group.", "No lower state came from starting with parallel or opposed spins."]}, "run_times": {"relaxation_and_ground_state": ["The learned potential PET-OMat, first guess at the structure, which DFT may not use (38 atoms): 12 s on 4 vCPUs (AMD EPYC).", "r²SCAN single point (38 atoms, 12 k-points, spin-polarised): 1.7 min on 4 vCPUs (Intel Xeon).", "r²SCAN single point, 11 runs: from 14 s (38 atoms, 40 k-points, light settings) to 3.8 min (76 atoms, 36 k-points, spin-polarised, light settings) on 16 vCPUs (Intel Xeon), summing to 17 min.", "r²SCAN relaxation (38 atoms, 81 k-points, 6 steps): 67 s on 16 vCPUs (Intel Xeon).", "r²SCAN single point with band energies (38 atoms, 81 k-points, bands at 42 k-points): 79 s on 16 vCPUs (Intel Xeon).", "r²SCAN single point with density of states (38 atoms, 32 k-points, 256-point k-mesh for the density of states): 45 s on 16 vCPUs (Intel Xeon).", "r²SCAN+SOC single point with density of states (38 atoms, 32 k-points, 256-point k-mesh for the density of states): 4.9 min on 16 vCPUs (Intel Xeon).", "Together these used 6.8 vCPU-hours."]}}